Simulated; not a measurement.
{"formula": "AgCrOF4", "space_group": "P-1", "property": "orbital make-up of the electronic states", "method": {"name": "r²SCAN+U (U = 1 eV on Cr), with Löwdin's projections of the states", "program": "our DFT code", "known_error": "In our tests on eleven compounds of Cr to Ni, VASP's U, which acts on other orbitals than our DFT code's, gave the d states 1 to 9 points more of the valence edge, in one made the lowest empty state another band's, and moved the d states' centre up by up to 0.4 eV and the anion's p down by up to 0.6 in the five where those were compared, while another choice of orbitals often changes a share by 10 to 60% of itself."}, "notes": ["Our DFT code projects the states on free atoms' orbitals, made orthogonal by Löwdin's method, and our own script averages over energy, so counts and shares are approximate.", "A shell's centre is the mean energy of the middle 80% of its filled states, over all its element's atoms, and its marks are the means around their 10% and 90% points. Its count includes its share of the bonds, so a formally empty shell has one too.", "What a shell has below the lowest energy that is counted, as in the 2s bands of N, O and F, is left out, so its count can be short.", "Energies are from the Fermi level, and states are counted down to −12 eV. A shell may have gaps between its marks, so its centre is a mean and needn't be a level. Weight in a distant band can pull a mark far out, and the centre too.", "The U lowers the filled states of the shell that it acts on and raises the empty ones, so these figures depend on its size.", "Densities of states are of both spins, and are converged to about 5%, except beside narrow peaks and in dips. Those at the Fermi level are averaged over about 0.1 eV, so beside a steep edge they take in its tail.", "The rest of the states lies in shells that aren't named, such as most elements' outer s, or in no orbital, as between the atoms. Most metals' empty p shells aren't projected on, so their neighbours' counts and shares take in part of that weight.", "The remaining notes are on the crystal's structure and ground state.", "r²SCAN+U can choose the wrong magnetic order, or give one to a crystal that really has none."], "caution": "The crystal's structure or ground state is in some doubt; see the notes after the results.", "structure": {"cell": {"a": 3.562, "b": 5.16, "c": 5.405, "alpha": 78.73, "beta": 76.14, "gamma": 69.4}, "sites": [["Ag", "1a", 0, 0, 0], ["Cr", "1h", 0.5, 0.5, 0.5], ["O", "1g", 0, 0.5, 0.5], ["F", "2i", 0.2801, 0.8305, 0.6534], ["F", "2i", 0.5177, 0.7135, 0.1706]], "relaxed_in": "r²SCAN+U (U = 1 eV on Cr)", "starting_structure": "a calculated one, made by putting other elements into a structure from the Materials Project or the Crystallography Open Database and relaxing it with the learned potential PET-OMat"}, "values": {"filled_shells": {"Ag 4d": {"electrons_per_atom": 9.4, "centre_eV": -2.82, "lower_mark_eV": -5.5, "upper_mark_eV": -1.4}, "Cr 3d": {"electrons_per_atom": 3.8, "centre_eV": -3.8, "lower_mark_eV": -6.2, "upper_mark_eV": -0.9}, "O 2p": {"electrons_per_atom": 4.6, "centre_eV": -3.52, "lower_mark_eV": -6.1, "upper_mark_eV": -1.4}, "F 2p": {"electrons_per_atom": 5.6, "centre_eV": -4.24, "lower_mark_eV": -6.1, "upper_mark_eV": -2.0}}, "states_at_the_fermi_level_per_eV_per_atom": 0.32, "mean_states_per_eV_per_atom_in_ranges_from_the_fermi_level": {"−1.5 to 0 eV": 0.36, "−0.3 to 0 eV": 0.14, "0 to 0.3 eV": 0.45, "0 to 1.5 eV": 0.19}, "shares_at_the_fermi_level_percent": {"Ag 4d": 47, "F 2p": 27, "Cr 3d": 13, "O 2p": 9, "the rest": 3}, "states_at_the_fermi_level_per_eV_per_atom_of_its_element": {"Ag 4d": 1.04, "Cr 3d": 0.29, "O 2p": 0.19, "F 2p": 0.15}}, "ground_state": {"method": "r²SCAN+U", "program": "our DFT code", "energy_above_hull_meV_per_atom": 131, "magnetic_order": "ferrimagnetic"}, "notes_on_the_results": {"notes": ["Within 1.5 eV of the Fermi level the density of states, per eV and atom and averaged over about 0.1 eV, is highest (0.93) at −1.15 eV. Within 1.5 eV of the Fermi level it is lowest (0.002) at the upper end of that range.", "The remaining notes are on the crystal's structure and ground state.", "The electrons with a U may settle in several states, and this is the lowest that a search found in this cell.", "The crystal comes out as a metal with its U, which suits insulators: a U favours moments, and an order of charges or orbitals that would open a gap can be missed."]}, "run_times": {"this_property": ["Our DFT code, r²SCAN+U single point with density of states (7 atoms, 616 k-points, 3,640-point k-mesh for the density of states, spin-polarised): 1.7 min on 16 vCPUs (AMD EPYC)."]}}